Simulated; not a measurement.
{"formula": "Sr2B5O9(OH)·H2O", "space_group": "P1", "property": "large polarons", "method": {"name": "r²SCAN, by Fröhlich's model and Feynman's solution of it, from the band masses, the Born charges and the vibrations at Γ", "program": "dft", "known_error": "In our tests on six simple semiconductors and halides, the electrons' coupling lay within 20% of the value that follows from measurements in five (listed by Devreese, arXiv:cond-mat/0004497) and was half of it in CuCl (whose measured phonon we took from memory), and holes, edges of d or f bands and compounds of Pb, Bi or Po weren't tested."}, "notes": ["Masses are in electron masses, at the polar phonons' energy from each band edge, and α is the Fröhlich coupling. The model leaves out short-range forces, which can trap a carrier whatever its α.", "Here k is in the reciprocal vectors of the cell that is given.", "The remaining notes are on the crystal's structure and ground state.", "The gap in r²SCAN is typically 20 to 30% too narrow, by our tests."], "caution": "Some of these results are doubtful; see the notes after them.", "values": {"electron_frohlich_coupling": 3.08, "electron_polaron_binding_meV": 209, "electron_polaron_mass_m_e": 1.1, "hole_frohlich_coupling": 12.8, "hole_polaron_binding_meV": null, "hole_polaron_mass_m_e": null, "mean_longitudinal_polar_phonon_meV": 65}, "structure": {"cell": {"a": 6.495, "b": 6.512, "c": 11.329, "alpha": 88.33, "beta": 86.12, "gamma": 61.37}, "sites": [["Sr", "1a", 0, 0, 0], ["Sr", "1a", 0.0033, 0.813, 0.4759], ["Sr", "1a", 0.4132, 0.9532, 0.6879], ["Sr", "1a", 0.4126, 0.4544, 0.1946], ["H", "1a", 0.925, 0.6468, 0.7259], ["H", "1a", 0.9633, 0.2597, 0.2273], ["H", "1a", 0.8685, 0.2076, 0.7617], ["H", "1a", 0.8976, 0.7481, 0.2353], ["H", "1a", 0.9232, 0.9395, 0.7349], ["H", "1a", 0.9198, 1.0316, 0.233], ["B", "1a", 0.3119, 0.3432, 0.9563], ["B", "1a", 0.353, 0.1617, 0.4163], ["B", "1a", 0.4028, 0.4138, 0.7477], ["B", "1a", 0.4158, 0.9181, 0.2393], ["B", "1a", 0.4949, 0.6029, 0.9089], ["B", "1a", 0.493, 0.4109, 0.5218], ["B", "1a", 0.5301, 0.9153, 0.0144], ["B", "1a", 0.5754, 0.7247, 0.4329], ["B", "1a", 0.8715, 0.5236, 0.9949], ["B", "1a", 0.9055, 0.3313, 0.4746], ["O", "1a", 0.0163, 0.7919, 0.2487], ["O", "1a", 0.0963, 0.3571, 0.0148], ["O", "1a", 0.1381, 0.1691, 0.4789], ["O", "1a", 0.3097, 0.3139, 0.8276], ["O", "1a", 0.3185, 0.5623, 0.9772], ["O", "1a", 0.3363, 0.1367, 0.2852], ["O", "1a", 0.3727, 0.372, 0.4266], ["O", "1a", 0.3987, 0.3584, 0.6333], ["O", "1a", 0.4004, 0.881, 0.1228], ["O", "1a", 0.4413, 0.8475, 0.9156], ["O", "1a", 0.441, 0.6571, 0.5192], ["O", "1a", 0.497, 0.5499, 0.7811], ["O", "1a", 0.5033, 0.7252, 0.3109], ["O", "1a", 0.5109, 0.1457, 0.0079], ["O", "1a", 0.5511, 0.9525, 0.4603], ["O", "1a", 0.7306, 0.4449, 0.9512], ["O", "1a", 0.7499, 0.2541, 0.5118], ["O", "1a", 0.7867, 0.7529, 0.0234], ["O", "1a", 0.8305, 0.5535, 0.4344], ["O", "1a", 0.8507, 0.2111, 0.2076], ["O", "1a", 0.8512, 0.7934, 0.6846], ["O", "1a", 0.9887, 0.0471, 0.7706]], "relaxed_in": "r²SCAN", "starting_structure": "a measured one from the Crystallography Open Database"}, "ground_state": {"method": "r²SCAN", "program": "dft", "energy_above_hull_meV_per_atom": 0, "magnetic_order": "none"}, "notes_on_the_results": {"notes": ["ε∞ is 2.64 and ε₀ is 7.55, and 1/ε∞ − 1/ε₀, as a mean over directions, is 0.246. The longitudinal polar modes that screen most lie between 20 and 178 meV. One mean stands for them only roughly.", "Electrons, at Γ: the conductivity mass is 0.60, and α uses ⟨√m⟩² = 0.60. Summed over the polar modes, α is 3.08, and with a mean phonon of 65 meV the length √(ħ/2mω) is 9.9 Å. The polaron is bound by 209 meV, and its mass is 1.1.", "Holes, at the zone-boundary point k = (0.5, 0, 0): the conductivity mass is 8.0, and α uses ⟨√m⟩² = 10. Summed over the polar modes, α is 12.84, and with a mean phonon of 64 meV the length √(ħ/2mω) is 2.4 Å. The polaron is bound by 1310 meV, and its mass is 5400. With the band's anisotropy, the coupling is taken to add to the polaron's mass as α = 14.45 would in a round band. By direction and band, the masses run from about 3.9 to 21 or more, so one mass stands for them only roughly. The polaron's binding and mass count as no value, since so strongly coupled a carrier may well trap itself and hop, which a large polaron's model doesn't describe."]}, "run_times": {"this_property": ["r²SCAN DFPT Γ-point phonons, permittivity and Born charges with their ground state (42 atoms, 24 k-points, further k-points of its own for the field's response): 2.0 min on 16 vCPUs (AMD EPYC).", "r²SCAN single point with band energies, 4 runs (42 atoms, 24 k-points): from 8 s (bands at 15 k-points) to 2.0 min (bands at 189 k-points) on 16 vCPUs, summing to 4.1 min.", "Together these used 98 vCPU-minutes."]}}